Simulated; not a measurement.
{"formula": "Sr2Al6O11", "space_group": "Pnnm", "property": "vacancy", "of": {"defect": "Al vacancy", "site": ["Al", "8h", 0.0085, 0.4256, 0.321], "charge": 0}, "method": {"name": "r²SCAN supercell, relaxed in a fixed cell", "program": "dft", "known_error": "In 25 pure metals the vacancy's energy was 0.3 eV from the measured one on average and up to 1.1 eV off, and five vacancies other than O's in compounds with a gap were 0.2 to 1.1 eV too low; no alloy or metallic compound was checked, and of magnetic compounds only two oxides, whose O vacancies were 0.3 and 0.9 eV too high."}, "notes": ["Those differ slightly, which adds to the error of any difference between the runs, and can by itself fail a check.", "It is in a supercell of 152 atoms that repeats every 9.7 Å.", "In the compound the chemical potential of Al is at most its element's, and wherever it is lower, the vacancy costs less by as much.", "Only the neutral defect was calculated, though in a crystal with a gap a charged one may cost less.", "An element's sites are numbered in the order in which the structure lists them.", "The remaining notes are on the crystal's structure and ground state.", "The gap in r²SCAN is typically 20 to 30% too narrow, by our tests."], "caution": "Some of these results are doubtful; see the notes after them.", "values": {"formation_energy_with_its_atom_put_in_its_element_eV": 12.12, "the_same_with_no_atom_moved_eV": 13.42, "element_as": "fcc Al (space group Fm-3m)", "change_of_net_moment_muB": 1.0}, "structure": {"cell": {"a": 4.883, "b": 21.936, "c": 8.404}, "sites": [["Sr", "4g", 0.0392, 0.1545, 0], ["Sr", "4g", 0.3818, 0.6386, 0], ["Al", "2a", 0, 0, 0], ["Al", "2c", 0, 0.5, 0], ["Al", "4e", 0, 0, 0.3331], ["Al", "8h", 0.0085, 0.4256, 0.321], ["Al", "8h", 0.1191, 0.286, 0.2054], ["O", "4g", 0.062, 0.2966, 0], ["O", "4g", 0.3294, 0.4551, 0], ["O", "4g", 0.3267, 0.0558, 0], ["O", "8h", 0.0033, 0.6537, 0.3187], ["O", "8h", 0.0246, 0.7843, 0.2629], ["O", "8h", 0.1504, 0.9513, 0.163], ["O", "8h", 0.1773, 0.5482, 0.1583]], "relaxed_in": "r²SCAN", "starting_structure": "a measured one from the Crystallography Open Database"}, "ground_state": {"method": "r²SCAN", "program": "dft", "energy_above_hull_meV_per_atom": 0, "magnetic_order": "none"}, "notes_on_the_results": {"notes": ["Of the sites that DFT relaxed, the cheapest is Al4.", "Relaxing moves the nearest atoms: 4 O by between 0.35 Å inwards and 0.21 Å outwards. That counts only the distance from the site, and the whole move is up to 1.44 Å. The distances that shorten by 0.4 Å or more, to under 3.6 Å, are 1 O–O from 2.81 to 1.33 Å, 1 O–Sr from 3.95 to 3.02 Å, 1 Al–O from 3.94 to 2.68 Å, 1 O–O from 3.84 to 2.98 Å and 1 O–O from 4.10 to 3.06 Å.", "The crystal's gap in r²SCAN is 4.93 eV, and the vacancy leaves 2.0 electrons in it, about 0.4 eV above the valence band, and 2.0 electrons in it, about 1.0 eV above the valence band, and 1.0 empty states in it, about 1.4 eV above the valence band. Further filled levels lie up to about 0.2 eV above the valence band.", "Many real oxides, nitrides and halides trap a hole on one or two anions beside a cation's vacancy, and a functional without exact exchange tends to spread it. So such a vacancy's empty levels may lie much deeper in the gap, and nothing here shows that it is a shallow acceptor.", "A learned potential (PET-OMat) gave DFT its first guesses. It also pushed the atoms around this vacancy to look for other minima, and found eight low ones, of which DFT took the two lowest. None of those led DFT to a clearly lower form. From the undistorted crystal, DFT reached the same energy. Eight further starting structures for DFT, on two of the sites, had a new bond between two of the vacancy's anions. Those gave no clearly lower form. Also relaxed: Al4 from a pushed guess, 0.24 eV higher (its largest move is Al's 1.63 Å, its shortest new contact is O–O at 1.33 Å and its highest filled level lies about 0.6 eV above the valence band); Al4 from a starting structure with bonded anions, 0.66 eV higher (its largest move is O's 1.64 Å, its shortest new contact is O–O at 1.40 Å and its highest filled level lies about 0.9 eV above the valence band); Al5 from a pushed guess, 0.68 eV higher (its largest move is Al's 1.35 Å, its shortest new contact is O–O at 1.50 Å and its highest filled level lies about 0.5 eV above the valence band); Al4 from a starting structure with bonded anions, 0.87 eV higher; Al5 from a starting structure with bonded anions, 0.92 eV higher; Al5 from its first guess, 0.98 eV higher; Al3 from its first guess, 1.01 eV higher; Al5 from another pushed guess, 1.03 eV higher; Al3 from a pushed guess, 1.04 eV higher; Al5 from another pushed guess, 1.13 eV higher; Al5 from a starting structure with bonded anions, 1.33 eV higher; Al4 from a starting structure with bonded anions, 1.35 eV higher; and 1 more. A further site was relaxed only with that potential, which can't rule out Al2."]}, "run_times": {"this_property": ["Choice of a supercell: 1 s on 16 vCPUs (Intel Xeon).", "The learned potential PET-OMat, relaxations of a supercell with a vacancy (151 atoms, 5 defect positions): 7.6 min on 16 vCPUs (Intel Xeon).", "r²SCAN relaxation in a fixed cell, 43 runs (4 k-points): from 46 s (151 atoms, 6 steps) to 5.6 min (151 atoms, spin-polarised, 19 steps) on 16 vCPUs (AMD EPYC), summing to 1.9 h.", "r²SCAN single point, 52 runs: from 21 s (76 atoms, 24 k-points) to 3.0 min (151 atoms, 12 k-points, spin-polarised) on 16 vCPUs (AMD EPYC), summing to 70 min.", "r²SCAN single point (76 atoms, 8 k-points): 43 s on 4 vCPUs (Intel Xeon Platinum 8259CL).", "r²SCAN single point (151 atoms, 4 k-points, spin-polarised): 4.4 min on 16 vCPUs (AMD EPYC).", "Together these used 52 vCPU-hours.", "Its runs, timed or not, include those on the perfect crystal, but not any shared ones behind its element's energy."]}}